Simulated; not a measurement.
{"formula": "YbTe", "space_group": "Fm-3m", "property": "the elastic constants, and the bulk, shear and Young's moduli", "method": {"name": "small strains, starting from the crystal as relaxed in BEEF-vdW", "program": "VASP 6.6.1", "run_in": "BEEF-vdW", "as_run": ["VASP strained the relaxed crystal, in BEEF-vdW."], "in_general": "The cell is strained slightly along each independent direction, its atoms are relaxed, and the elastic constants are read from the stresses, in the ground state's own method and magnetic order. The moduli are Hill's means for a dense polycrystal at 0 K. They say how a perfect crystal gives at first, and nothing of when it yields or breaks. Our DFT code, VASP or ABINIT gives the forces and stresses, and our own scripts fit the constants to them. Outside our DFT code they also relax the atoms, and they correct VASP's stress for its cutoff."}, "notes": ["VASP strained the relaxed crystal, in BEEF-vdW."], "values": {"bulk_modulus_in_GPa": 32, "shear_modulus_in_GPa": 25, "Young's_modulus_in_GPa": 60}, "structure": {"cell": {"a": 6.413}, "sites": [["Yb", "4a", 0, 0, 0], ["Te", "4b", 0.5, 0.5, 0.5]], "relaxed_in": "BEEF-vdW", "starting_structure": "a measured one from the Crystallography Open Database"}, "notes_on_the_results": {"notes": ["Elastic constants in GPa (atoms relaxed under strains of about 2%): C₁₁ = 83.9, C₁₂ = 6.7, C₄₄ = 18.8.", "A polycrystal, by Hill's mean: bulk modulus 32.4 GPa, shear modulus 25.2 GPa, Young's modulus 60.1 GPa, Poisson's ratio 0.19."]}, "run_times": {"this_calculation": ["The learned potential PET-OMat, finite-difference Hessian to precondition DFT's relaxation, 2 runs (2 atoms): 1 s each on 4 vCPUs (AMD EPYC).", "VASP, BEEF-vdW relaxation in a fixed cell for the elastic constants, 2 runs (2 atoms, 18×18×18 k-mesh, 1 step): 3.3 to 3.5 min each on 16 vCPUs.", "Together these used 1.8 vCPU-hours."]}}